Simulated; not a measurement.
{"formula": "K3Ac3US8", "space_group": "R-3m", "property": "refractive index and optical absorption", "method": {"name": "r²SCAN+rVV10 by independent particles, moved to HSE06's gap, without excitons, local fields, phonons or spin–orbit coupling", "program": "dft", "known_error": "We have no test on magnets, and in our tests on 54 other crystals with direct gaps over 1.2 eV, it missed the refractive index measured below the gap by 3% on average."}, "notes": ["Spin–orbit coupling, which is left out, splits a partly filled f shell, and may change the gap and this spectrum markedly.", "The onsets share the error of HSE06's gap. We have no test on such magnets, and in our tests on four magnetic dioxides of actinides HSE06 missed the measured gap by 0.3 eV on average.", "The remaining notes are on the crystal's structure and ground state.", "A partly filled 5f shell has several states in r²SCAN, and a calculation can end in one that is up to 0.1 eV per atom above the lowest, with another gap and another ranking of the magnetic orders.", "The ground state's moments on uranium are the spins alone, without the orbital moments that spin–orbit coupling brings. The real moments on uranium, and their order, may be quite different, or they may vanish.", "r²SCAN puts the filled 5f levels of uranium too high and the empty ones too low, so the real gap may be much wider than r²SCAN's.", "r²SCAN+rVV10 can choose the wrong magnetic order, or give one to a crystal that really has none."], "caution": "Some of these results are doubtful; see the notes after them.", "structure": {"cell": {"a": 8.691, "c": 21.882}, "sites": [["K", "9d", 0.5, 0, 0.5], ["Ac", "9e", 0.5, 0, 0], ["U", "3a", 0, 0, 0], ["S", "6c", 0, 0, 0.2602], ["S", "18h", 0.1538, 0.8462, 0.0675]], "relaxed_in": "r²SCAN+rVV10", "starting_structure": "a calculated one from the Alexandria database"}, "values": {"refractive_index_at_long_wavelengths": 1.98, "electronic_permittivity": 3.91, "refractive_index_at_589_nm": 2.03, "refractive_index_at_589_nm_by_polarisation": {"across c": 2.08, "along c": 1.94}, "birefringence_at_long_wavelengths": 0.126, "birefringence_at_589_nm": 0.147, "abbe_number": 23, "onset_of_direct_absorption_at_1_per_μm_eV": 2.96, "onset_above_band_gap_eV": 0.09, "onset_of_direct_absorption_at_10_per_μm_eV": 4.69, "direct_absorption_at_589_nm_per_μm": 0, "efficiency_of_an_ideal_solar_cell_0.5_μm_thick_by_direct_absorption_percent": 2.0}, "ground_state": {"method": "r²SCAN+rVV10", "program": "dft", "energy_above_hull_meV_per_atom": 54, "magnetic_order": "antiferromagnetic", "kind_of_order_is_decided_in_this_method": false}, "notes_on_the_results": {"notes": ["Every transition is moved up by 1.90 eV, which makes the least direct gap 2.91 eV, as in HSE06. The band gap in HSE06 is 2.88 eV, and without phonons nothing is absorbed between the two.", "The transition across r²SCAN+rVV10's least direct gap is forbidden or nearly so: its Kane energy 2|p|²/m is under 0.01 eV. No transition at that point up to 3.0 eV higher has a mean Kane energy of 1 eV.", "Some polarisation reaches 1 per μm at 2.92 eV, but from 3.04 to 3.56 eV none does, and only at 3.81 eV do they all. By axis, it is first reached at 2.95 eV across c and 3.81 eV along c. In between, the strongest absorption falls back to 0.00 per μm, at 3.46 eV.", "Up to 10 eV, the mean ε₂, smoothed by 0.1 eV, has peaks of 0.92 at 4.8 eV, 4.3 at 6.6 eV and 5.9 at 9.1 eV.", "Sunlight (AM1.5G) offers 2.6 mA/cm² above the band gap of 2.88 eV, of which a film 500 nm thick on a mirror, with no reflection at its front, absorbs 0.9. With only the radiative loss of a perfect absorber with that gap, a film's efficiency would be 2.0%. That is as uncertain as the absorption near the edge.", "The shift exceeds the gap that it corrects, so the strength of the absorption near the edge is uncertain. Where that absorption is strong, the index is uncertain too, even at long wavelengths. In a magnet one shift for all transitions is crude, and those within an ion's own shell, which colour many such crystals, are missing. Its magnetic order, with its orbitals, has less symmetry than the given structure, and so adds to any difference between polarisations. Domains, or warmth, would average that part out. With uranium, spin–orbit coupling could lower the edge by anything from almost nothing to about 1.2 eV, and no value from this spectrum is corrected for that. If p, d or f levels of uranium form a band edge, spin–orbit coupling mixes them, which can brighten a weak or forbidden transition, though not one that parity forbids, and can shrink the spread between polarisations. r²SCAN+rVV10 misplaces the f levels of uranium, so the transitions from or to them are unreliable.", "The order of its spins splits polarisations that the given structure makes alike, so the spread of the onsets is unsure, and the birefringence may owe something to that order.", "A weaker band lies below the main absorption, and the onset at 1 per μm may be either's."]}, "run_times": {"this_property": ["HSE06 single point with band energies, with its SCF unconverged (30 atoms, 4 k-points, bands at 3 k-points, spin-polarised): 4.0 min on 32 vCPUs (Intel Xeon).", "HSE06 single point with band energies, 2 runs (30 atoms, 4 k-points, bands at 3 k-points, spin-polarised): 20 to 52 min each on 32 vCPUs (Intel Xeon).", "PBEsol+U single point, with its SCF unconverged, 2 runs (30 atoms, 4 k-points, spin-polarised): 6.6 to 13 min each on 4 vCPUs (Intel Xeon).", "PBEsol+U single point (30 atoms, 4 k-points, spin-polarised): 4.3 min on 16 vCPUs (Intel Xeon).", "PBEsol+U single point (30 atoms, 4 k-points, spin-polarised): 72 s on 4 vCPUs (Intel Xeon).", "PBEsol+U search for the lowest filling of the orbitals (30 atoms, 4 k-points, spin-polarised, light settings): 14 min on 4 vCPUs (Intel Xeon).", "r²SCAN+rVV10 single point with independent-particle optics, with its SCF unconverged, 4 runs (30 atoms, 60 k-points, spin-polarised): from 26 min (1 k-point for the optics, 144 empty bands) to 84 min (261 empty bands) on 16 vCPUs (Intel Xeon), summing to 3.3 h.", "r²SCAN+rVV10 single point with independent-particle optics, 2 runs (30 atoms, 60 k-points, spin-polarised): 34 min (1 k-point for the optics, 144 empty bands) and 2.5 h (261 empty bands, k·p interpolation between the k-points) on 32 vCPUs (Intel Xeon).", "Together these used 195 vCPU-hours."]}}